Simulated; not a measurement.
{"material": "Hf(0001) on Mo-ended Mo₃Si(110) (A15 structure)", "family": "metal films on ceramics with which they would react", "design": {"metal": "Hf(0001)", "substrate": "Mo3Si(110):Mo"}, "interface": "Hf(0001) on Mo-ended Mo₃Si(110) (A15 structure)", "metal_structure": "hcp", "model": "A clean film on a clean face, at 0 K. It is strained to a common cell with at least six of its atoms to a layer, and never to a smaller one or a multiple of that, even where the two lattices match, so it usually meets the face at many different sites. The work of adhesion is the work to part them, or twice the metal's surface energy if that is less. The contact angle follows from it by the Young–Dupré equation.", "method": "r²SCAN+rVV10 with PAW at 450 eV, in the DFT code. The learned potential PET-MAD searched for the face's reconstruction and the film's placing, and DFT relaxed the lowest that it found, with the ceramic's lower half held and the film's outer layers rigid. There is no dipole correction. Each material's crystal and surface energy, and an insulator's band edges, were calculated once beforehand, and aren't among this design's timed runs.", "check_against_measurements": {"summary": "This method failed its check. On 45 pairs that would react, changes in the work of adhesion were 1.3 J/m² from those of liquid drops, mostly read at second hand, where 0.45 was allowed and predicting none gives 0.94. Under half of the large changes had the right sign. The drops' works were divided by 0.78, for temperature. A real drop lies on the products of its reaction, while this film lies on the unreacted crystal. The angle was not scored, and the height and any barrier are unchecked.", "properties": {}}, "warnings": ["This face's ending names its highest atoms, or an ionic crystal's highest cation, which needn't make up its whole outer plane."], "caution": "Some of these results are doubtful; see the notes after them.", "work_of_adhesion_J_per_m2": 4.33, "work_to_part_J_per_m2": 4.53, "work_to_part_before_sides_relax_J_per_m2": 5.54, "work_to_part_by_PET_MAD_J_per_m2": 4.27, "given_back_as_sides_relax_J_per_m2": {"film": 0.77, "ceramic": 0.23}, "contact_angle_degrees": 0, "metal_surface_energy_J_per_m2": 2.17, "ceramic_surface_energy_mean_of_both_faces_J_per_m2": 3.19, "first_layer_above_highest_ceramic_atom_angstrom": 1.7, "first_layer_to_nearest_ceramic_atom": {"Hf–Mo": {"least_angstrom": 2.59, "mean_angstrom": 2.69, "film_atoms": 11, "film_atoms_near_the_least": 11, "near_means_within_angstrom": 0.35}, "Hf–Si": {"least_angstrom": 4.59, "mean_angstrom": 4.74, "film_atoms": 11, "film_atoms_near_the_least": 9, "near_means_within_angstrom": 0.35}}, "in_the_top_angstrom_of_a_cell_of_the_bare_face": "4 Mo", "area_angstrom2": 100.8, "film_principal_strains": [0.0543, -0.0113], "angle_as_laid_between_film_shortest_in_plane_bond_and_face_shortest_repeat_degrees": 11.4, "k_mesh": [3, 2, 1], "crystals": ["Mo₃Si is indexed in Pm-3n, with a = 4.874 Å, as DFT relaxed it. It started from the Crystallography Open Database's entry 1539541, which PET-MAD relaxed first."], "structure_relaxed_by_PET_MAD": {"cell_angstrom": [[6.893, -4.874, 0.0], [6.893, 9.748, 0.0], [0.0, 0.0, 29.626]], "elements": ["Mo", "Mo", "Mo", "Mo", "Mo", "Mo", "Mo", "Mo", "Mo", "Mo", "Mo", "Mo", "Mo", "Mo", "Mo", "Mo", "Mo", "Mo", "Si", "Si", "Si", "Si", "Si", "Si", "Mo", "Mo", "Mo", "Mo", "Mo", "Mo", "Mo", "Mo", "Mo", "Mo", "Mo", "Mo", "Mo", "Mo", "Mo", "Mo", "Mo", "Mo", "Si", "Si", "Si", "Si", "Si", "Si", "Mo", "Mo", "Mo", "Mo", "Mo", "Mo", "Mo", "Mo", "Mo", "Mo", "Mo", "Mo", "Mo", "Mo", "Mo", "Mo", "Mo", "Mo", "Si", "Si", "Si", "Si", "Si", "Si", "Hf", "Hf", "Hf", "Hf", "Hf", "Hf", "Hf", "Hf", "Hf", "Hf", "Hf", "Hf", "Hf", "Hf", "Hf", "Hf", "Hf", "Hf", "Hf", "Hf", "Hf", "Hf", "Hf", "Hf", "Hf", "Hf", "Hf", "Hf", "Hf", "Hf", "Hf", "Hf", "Hf", "Hf", "Hf", "Hf", "Hf", "Hf", "Hf", "Hf", "Hf", "Hf", "Hf", "Hf"], "positions_angstrom": [[4.081, 2.303, 14.702], [11.065, 2.393, 14.721], [4.106, -2.311, 14.668], [6.139, 4.896, 14.748], [13.199, 5.067, 14.841], [6.18, -0.142, 14.685], [8.621, -1.232, 13.871], [8.618, 3.652, 14.004], [8.574, 8.542, 13.846], [1.746, 1.22, 13.655], [8.623, 1.198, 14.01], [8.595, 6.109, 13.968], [6.016, 2.43, 13.109], [6.012, 7.317, 13.108], [6.004, -2.468, 13.085], [4.316, 4.852, 13.112], [11.239, 4.874, 13.136], [4.342, 0.013, 13.068], [6.904, 4.875, 12.188], [13.742, 4.856, 12.155], [6.908, 0.009, 12.162], [3.478, 2.464, 12.108], [10.325, 2.44, 12.183], [3.435, -2.45, 12.165], [7.73, -2.433, 11.296], [7.763, 2.44, 11.358], [7.75, 7.311, 11.336], [9.475, 0.006, 11.335], [9.477, 4.871, 11.363], [2.6, -0.008, 11.29], [5.184, 3.658, 10.466], [12.053, 3.653, 10.472], [5.17, -1.222, 10.471], [5.181, 1.214, 10.46], [5.17, 6.092, 10.485], [5.163, -3.656, 10.466], [2.585, 2.437, 9.588], [9.478, 2.437, 9.588], [9.478, 7.311, 9.588], [7.755, 0.0, 9.588], [7.755, 4.874, 9.588], [0.862, 0.0, 9.588], [10.339, 0.0, 8.712], [10.339, 4.874, 8.712], [3.446, 0.0, 8.712], [6.894, -2.437, 8.712], [6.894, 2.437, 8.712], [6.894, 7.311, 8.712], [4.4, 2.437, 7.866], [11.294, 2.437, 7.866], [4.4, -2.437, 7.866], [5.939, 4.874, 7.866], [12.832, 4.874, 7.866], [5.939, 0.0, 7.866], [8.616, -1.219, 7.016], [8.616, 3.656, 7.016], [1.723, -1.219, 7.016], [1.724, 1.218, 7.016], [8.616, 1.218, 7.016], [8.616, 6.092, 7.016], [6.116, 2.436, 6.063], [6.116, 7.31, 6.063], [6.116, -2.438, 6.063], [4.223, 4.874, 6.063], [11.116, 4.874, 6.063], [4.223, -0.0, 6.063], [6.809, 4.874, 5.5], [13.702, 4.874, 5.5], [6.809, -0.001, 5.5], [3.53, 2.437, 5.5], [10.423, 2.437, 5.5], [3.53, -2.437, 5.5], [11.234, -4.541, 16.597], [8.46, -3.292, 16.362], [12.456, -7.356, 16.865], [13.401, -2.424, 16.137], [10.751, -0.334, 16.279], [14.66, -5.152, 16.711], [14.759, 0.126, 16.71], [13.198, 2.606, 16.311], [16.402, -2.578, 16.773], [16.093, 2.994, 16.614], [10.752, 4.91, 16.102], [13.122, -3.664, 19.076], [10.166, -2.61, 18.892], [13.904, -6.746, 19.216], [15.446, -1.355, 19.225], [12.518, -0.425, 18.98], [9.384, 0.361, 19.13], [17.786, 0.789, 19.104], [14.775, 1.846, 19.124], [11.698, 2.635, 19.122], [10.544, -5.78, 19.172], [13.94, 4.816, 18.638], [11.256, -4.057, 21.612], [8.123, -3.171, 21.612], [11.882, -7.159, 21.612], [13.762, -1.842, 21.612], [10.629, -0.955, 21.612], [14.389, -4.943, 21.612], [16.269, 0.374, 21.612], [13.136, 1.26, 21.612], [16.895, -2.728, 21.612], [15.642, 3.476, 21.612], [12.509, 4.362, 21.612], [13.136, -3.614, 24.126], [10.002, -2.728, 24.126], [13.762, -6.716, 24.126], [15.642, -1.398, 24.126], [12.509, -0.512, 24.126], [9.376, 0.374, 24.126], [18.149, 0.817, 24.126], [15.015, 1.703, 24.126], [11.882, 2.589, 24.126], [10.629, -5.83, 24.126], [14.389, 4.805, 24.126]]}, "structure_relaxed_by_DFT": {"cell_angstrom": [[6.893, -4.874, 0.0], [6.893, 9.748, 0.0], [0.0, 0.0, 29.626]], "elements": ["Mo", "Mo", "Mo", "Mo", "Mo", "Mo", "Mo", "Mo", "Mo", "Mo", "Mo", "Mo", "Mo", "Mo", "Mo", "Mo", "Mo", "Mo", "Si", "Si", "Si", "Si", "Si", "Si", "Mo", "Mo", "Mo", "Mo", "Mo", "Mo", "Mo", "Mo", "Mo", "Mo", "Mo", "Mo", "Mo", "Mo", "Mo", "Mo", "Mo", "Mo", "Si", "Si", "Si", "Si", "Si", "Si", "Mo", "Mo", "Mo", "Mo", "Mo", "Mo", "Mo", "Mo", "Mo", "Mo", "Mo", "Mo", "Mo", "Mo", "Mo", "Mo", "Mo", "Mo", "Si", "Si", "Si", "Si", "Si", "Si", "Hf", "Hf", "Hf", "Hf", "Hf", "Hf", "Hf", "Hf", "Hf", "Hf", "Hf", "Hf", "Hf", "Hf", "Hf", "Hf", "Hf", "Hf", "Hf", "Hf", "Hf", "Hf", "Hf", "Hf", "Hf", "Hf", "Hf", "Hf", "Hf", "Hf", "Hf", "Hf", "Hf", "Hf", "Hf", "Hf", "Hf", "Hf", "Hf", "Hf", "Hf", "Hf", "Hf", "Hf"], "positions_angstrom": [[4.067, 2.363, 14.7], [11.08, 2.392, 14.695], [4.133, -2.325, 14.635], [6.117, 4.918, 14.708], [13.185, 5.098, 14.784], [6.175, -0.121, 14.64], [8.605, -1.235, 13.832], [8.613, 3.666, 13.99], [8.621, 8.577, 13.833], [1.737, 1.234, 13.624], [8.631, 1.211, 13.976], [8.584, 6.124, 13.959], [6.011, 2.444, 13.09], [6.008, 7.322, 13.093], [6.0, -2.469, 13.077], [4.322, 4.866, 13.098], [11.24, 4.878, 13.115], [4.344, 0.023, 13.059], [6.915, 4.887, 12.175], [13.752, 4.842, 12.124], [6.918, 0.013, 12.135], [3.477, 2.47, 12.093], [10.314, 2.438, 12.169], [3.422, -2.454, 12.137], [7.723, -2.426, 11.268], [7.751, 2.448, 11.335], [7.742, 7.305, 11.307], [9.488, 0.014, 11.307], [9.488, 4.868, 11.337], [2.608, -0.01, 11.263], [5.186, 3.667, 10.449], [12.051, 3.649, 10.452], [5.168, -1.219, 10.45], [5.183, 1.22, 10.44], [5.169, 6.095, 10.456], [5.162, -3.656, 10.445], [2.585, 2.437, 9.588], [9.478, 2.437, 9.588], [9.478, 7.311, 9.588], [7.755, 0.0, 9.588], [7.755, 4.874, 9.588], [0.862, 0.0, 9.588], [10.339, 0.0, 8.712], [10.339, 4.874, 8.712], [3.446, 0.0, 8.712], [6.894, -2.437, 8.712], [6.894, 2.437, 8.712], [6.894, 7.311, 8.712], [4.4, 2.437, 7.866], [11.294, 2.437, 7.866], [4.4, -2.437, 7.866], [5.939, 4.874, 7.866], [12.832, 4.874, 7.866], [5.939, 0.0, 7.866], [8.616, -1.219, 7.016], [8.616, 3.656, 7.016], [1.723, -1.219, 7.016], [1.724, 1.218, 7.016], [8.616, 1.218, 7.016], [8.616, 6.092, 7.016], [6.116, 2.436, 6.063], [6.116, 7.31, 6.063], [6.116, -2.438, 6.063], [4.223, 4.874, 6.063], [11.116, 4.874, 6.063], [4.223, 0.0, 6.063], [6.809, 4.874, 5.5], [13.702, 4.874, 5.5], [6.809, -0.001, 5.5], [3.53, 2.437, 5.5], [10.423, 2.437, 5.5], [3.53, -2.437, 5.5], [11.259, -4.514, 16.568], [8.432, -3.338, 16.343], [12.43, -7.396, 16.904], [13.394, -2.427, 16.106], [10.785, -0.304, 16.298], [14.653, -5.192, 16.677], [14.7, 0.142, 16.676], [13.237, 2.727, 16.275], [16.361, -2.569, 16.727], [16.13, 2.97, 16.609], [10.73, 4.918, 16.089], [13.138, -3.641, 19.01], [10.164, -2.594, 18.778], [13.914, -6.773, 19.152], [15.433, -1.334, 19.163], [12.516, -0.455, 18.976], [9.388, 0.345, 19.054], [17.795, 0.762, 19.056], [14.784, 1.826, 19.083], [11.718, 2.594, 19.032], [10.555, -5.768, 19.103], [13.969, 4.776, 18.67], [11.262, -4.081, 21.527], [8.129, -3.195, 21.527], [11.889, -7.182, 21.527], [13.769, -1.865, 21.527], [10.636, -0.979, 21.527], [14.395, -4.967, 21.527], [16.275, 0.35, 21.527], [13.142, 1.236, 21.527], [16.902, -2.752, 21.527], [15.648, 3.452, 21.527], [12.515, 4.338, 21.527], [13.142, -3.638, 24.041], [10.009, -2.752, 24.041], [13.769, -6.739, 24.041], [15.648, -1.422, 24.041], [12.515, -0.536, 24.041], [9.382, 0.35, 24.041], [18.155, 0.793, 24.041], [15.022, 1.68, 24.041], [11.889, 2.566, 24.041], [10.635, -5.853, 24.041], [14.395, 4.781, 24.041]]}, "work_of_adhesion_is_capped": "The calculated work to part is larger than the metal's own work of cohesion, so the work of adhesion is the latter. The work to part is the interface's, and a margin of under about 0.1 J/m² doesn't settle which would break first.", "notes_on_the_results": {"warnings": ["The first layer's atoms have moved sideways against one another by 1.0 Å in rms, so that layer has turned or rearranged under the rest of the film, and the results are for that structure. In PET-MAD this placing takes 4.27 J/m² to part, against a median of 4.27 for all 16.", "By PET-MAD's energies of known phases, these two would react, by 0.24 eV an atom. This is their contact before any new phase has grown."]}, "run_times": ["search of a film's placings with PET-MAD (116 atoms): 86 s on 16 vCPUs (Intel Xeon).", "r²SCAN+rVV10 relaxation of a slab, 6 runs (44 to 116 atoms): 53 to 920 s each on 16 vCPUs (AMD EPYC)."]}